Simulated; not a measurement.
{"formula": "Hf2FeCo", "space_group": "P4/mmm", "property": "magnetocrystalline anisotropy and orbital moments", "method": {"name": "r²SCAN with spin–orbit coupling, in the projected form, by second variation, summed by tetrahedra", "program": "dft", "known_error": "On 20 ferromagnetic metals in our tests, given their measured structures and orders, it had the measured easy direction for 16 and the anisotropy constant within a factor of two for 10, but another order can reverse its sign. r²SCAN has no unique form for spins that can tilt. On 60 random magnets with small cells, in the DFT code but with smearing, older PAW data and coarser k-meshes, the spin–orbit part in its multicollinear form, which we trust less, differed from the projected form's by a median of 21%, and had the other sign for 6. In the projected form, second variation came within 10% of self-consistent runs for 56 of the 58 of those that had both."}, "notes": ["With so heavy an element, second variation can be a third off a self-consistent result.", "The anisotropy is for 0 K, and includes the dipolar energy. We haven't tested the orbital moments against measurements.", "The remaining notes are on the crystal's structure and ground state.", "r²SCAN puts the magnetic metals Cr, Fe and Co too low in energy beside many of their compounds, so one that has been made can seem unstable, most of all where that element is among its competing phases.", "r²SCAN can give a metal moments that are too large, or that the real one lacks, and can choose the wrong order."], "caution": "Some of these results are doubtful; see the notes after them.", "structure": {"cell": {"a": 3.152, "c": 6.315}, "sites": [["Hf", "2g", 0, 0, 0.2465], ["Fe", "1c", 0.5, 0.5, 0], ["Co", "1d", 0.5, 0.5, 0.5]], "relaxed_in": "r²SCAN", "starting_structure": "a calculated one from the Alexandria database"}, "values": {"anisotropy_constant_MJ_per_m3": 0.16, "anisotropy_energy_meV_per_magnetic_atom": 0.031, "easy_axis": "c", "direction_is_clear_of_the_k_point_error": false, "spin_magnetisation_T": 0.22, "orbital_moments_μB": {"spins along c": {"Hf": -0.029, "Fe": 0.02, "Co": 0.06}, "spins along [110]": {"Hf": -0.027, "Fe": 0.022, "Co": 0.061}}}, "ground_state": {"method": "r²SCAN", "program": "dft", "energy_above_hull_meV_per_atom": 29, "magnetic_order": "ferromagnetic"}, "notes_on_the_results": {"notes": ["Spin–orbit coupling is added to the collinear state by second variation. In r²SCAN the spin moments within atomic spheres are Hf −0.27, Fe 1.18, Co 1.31 μB. The magnetic atoms are taken to be those of Fe and Co.", "The easy axis comes out as c. Spins at right angles to it, along [110], cost 0.031 meV per magnetic atom more, so K = 0.159 MJ/m³, to within about 0.326 from the k-points and how they are summed. K is too near its error, so which direction is easier isn't settled.", "In meV per magnetic atom, the energy along [110] less that along c is made of +0.011 from spin–orbit coupling in second variation with smearing, +0.021 from removing the smearing and +0.000 from the dipolar fields between the atoms (without a sample's shape). Half the change in each element's spin–orbit energy is Hf +0.002, Fe −0.019, Co −0.001. That splits what two elements cause together equally between them, and would add up to the first part if second order were exact. Here the shares add up to −0.018, which is far from it, so they are at best a rough guide to which element causes the anisotropy.", "Orbital moments are means over a site's atoms, projected on orthogonalised (Löwdin) atomic orbitals, in second variation, and positive where parallel to the atom's spin.", "The anisotropy field 2|K|/M would be 1.79 T and the hardness 2.00, but no field, magnetic hardness or energy product is given as a value, since K's sign isn't settled.", "The dipolar part is summed over the spin density of the run without spin–orbit coupling. It leaves out each atom's field on itself, taking an atom to be all the points that lie nearest to it.", "In its projected form, r²SCAN sees the spin density only along the direction that is being tested, so a tilt of the spins away from that direction has no exchange field.", "By the DFT code's own check, second variation's spin–orbit part may be off even in sign, through terms of higher order in the coupling or too coarse a k-mesh.", "The finest k-mesh has 15,552 points. The directions' energies are summed on it by tetrahedra, which have no smearing but converge more slowly with the k-mesh. The density, the spin and orbital moments and the elements' shares have a Gaussian smearing of 0.1 eV. The PAW data and the cutoff, of 561 eV, are the defaults of the DFT code.", "The remaining notes are on the crystal's structure and ground state.", "Another structure of this formula, one built by analogy with a form of Hf₂FeRh, in space group Fm-3m, lies 5 meV per atom below the crystal."]}, "run_times": {"this_property": ["r²SCAN single point (4 atoms, 576 k-points, spin-polarised): 28 s on 4 vCPUs (Intel Xeon).", "NumPy and SciPy, dipolar sum over the spin density: 2 s on 4 vCPUs (Intel Xeon).", "r²SCAN single point with force-theorem magnetic anisotropy, continued from the converged state, 2 runs (4 atoms, 576 k-points, spin-polarised): 3.0 min (4,608-point k-mesh for the non-self-consistent bands) and 5.5 min (15,552-point k-mesh for the non-self-consistent bands) on 4 vCPUs (Intel Xeon).", "Together these used 36 vCPU-minutes."]}}